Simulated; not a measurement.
{"formula": "Ba5AuAs", "space_group": "P2_1/m", "property": "relaxed structure and formation energy", "method": {"name": "r²SCAN+rVV10", "program": "dft"}, "notes": ["A learned potential took the relaxation's first steps, and DFT finished it. No distortion of lower symmetry was looked for, except any that an order of spins or orbitals brings, so the crystal may be unstable against one.", "In our tests the cohesive energies of 22 transition metals missed by 0.4 eV per atom on average, and a compound carries its elements' errors in proportion.", "The states at the Fermi level are averaged over about 0.1 eV.", "A label such as Ba1 counts that element's sites, in the structure's order.", "The formation energy is relative to bcc Ba, fcc Au and grey As."], "structure": {"cell": {"a": 8.627, "b": 4.582, "c": 17.344, "beta": 90.29}, "sites": [["Ba", "2e", 0.0933, 0.25, 0.2139], ["Ba", "2e", 0.1201, 0.25, 0.5955], ["Ba", "2e", 0.3973, 0.25, 0.7888], ["Ba", "2e", 0.6289, 0.25, 0.5794], ["Ba", "2e", 0.7792, 0.25, 0.0036], ["Au", "2e", 0.6238, 0.25, 0.3677], ["As", "2e", 0.0791, 0.25, 0.8839]], "relaxed_in": "r²SCAN+rVV10", "before_relaxation": {"source": "a calculated one from the Alexandria database", "space_group": "P2_1/m", "cell": {"a": 8.84, "b": 4.633, "c": 17.384, "beta": 91.41}, "sites": [["Ba", "2e", 0.0878, 0.25, 0.217], ["Ba", "2e", 0.1327, 0.25, 0.5905], ["Ba", "2e", 0.3933, 0.25, 0.7931], ["Ba", "2e", 0.6275, 0.25, 0.5814], ["Ba", "2e", 0.7827, 0.25, 0.0008], ["Au", "2e", 0.6171, 0.25, 0.3608], ["As", "2e", 0.0777, 0.25, 0.8847]]}}, "values": {"formation_energy_eV_per_atom": -0.67, "cohesive_energy_eV_per_atom": 3.24, "band_gap_eV": 0.0, "states_at_fermi_level_per_eV_per_atom": 0.52, "unenhanced_sommerfeld_coefficient_mJ_per_K2_per_mol_of_atoms": 1.22, "density_g_per_cm3": 4.64, "volume_Å3_per_atom": 48.97, "magnetic_order": "antiferromagnetic", "kind_of_order_is_decided_in_this_method": true, "net_moment_μB_per_formula_unit": 0.0, "formation_energy_with_spin_orbit_eV_per_atom": -0.671, "band_gap_with_spin_orbit_eV": 0.0, "states_at_fermi_level_with_spin_orbit_per_eV_per_atom": 0.57, "dimensions_of_bonding": 3, "is_polar": false, "nearest_neighbours_Å": {"Ba–As": 3.21, "Ba–Au": 3.24}, "neighbours": {"Ba1": "2 As at 3.21 Å (91° apart)", "Ba2": "2 Au at 3.24 Å (90° apart) and 2 Ba at 4.11 and 4.24 Å", "Ba3": "1 As at 3.21 Å, 2 Au at 3.56 Å and 2 Ba at 4.11 and 4.15 Å", "Ba4": "3 Au (2 at 3.30 and 1 at 3.67 Å) and 4 Ba (1 at 4.15, 2 at 4.21 and 1 at 4.24 Å)", "Ba5": "3 As (2 at 3.24 and 1 at 3.33 Å) [BaAs₃, with angles of 90 and 95°]", "Au": "7 Ba at 3.24 to 3.67 Å", "As": "6 Ba (3 at 3.21, 2 at 3.24 and 1 at 3.33 Å) [AsBa₆ octahedron, angles 85 to 97°]"}, "energy_above_hull_meV_per_atom": null}, "notes_on_the_results": {"notes": ["The energy above the hull has no value, since the competing phases weren't searched for spins that no one atom holds, which could lower them too. Nor were the elements, so the formation energy may be too low. The crystal's state without spin lies at least 65 meV per atom above the hull, by our list of measured and predicted phases in the same method, and perhaps much more.", "The values with spin–orbit coupling rest on a further run, with no atom moved and the spins started along c. All the others leave it out. The coupling's change in the states at the Fermi level is only rough, above all near a band's edge, since its tetrahedra aren't corrected for the bands' curvature.", "Through its 2 As, Ba1 shares an edge with 1 Ba, and corners with 8 Ba (Ba–As–Ba 88 to 174°). Through its 1 As, Ba3 shares corners with 5 Ba (Ba–As–Ba 89 to 172°). Through its 3 As, Ba5 shares edges with 3 Ba, and corners with 9 Ba (Ba–As–Ba 88 to 174°). That count leaves out Au.", "The spin density's absolute value adds up to 2.08 μB per formula unit, and the moments within atomic spheres, without their signs, to 0.12. Before it's relaxed, this state lies 14.4 meV per atom below the one without spin. Another pattern of the spins is too close in energy to rank, so the pattern is in doubt, and with it the bands near the Fermi level. DFT often gives a metal weak moments that the real one lacks, so this one's may not be real.", "The lowest ferrimagnetic state lies 2.9 meV per atom above this one, with the full k-points and before either is relaxed."], "on_the_method": {"known_error": "On compounds with a large volume per atom in our tests, it missed measured formation enthalpies by 0.06 eV per atom and volumes by 1.7% on average. Its competing phases and elements may have used any of our builds. Put on one zero, their energies agreed within 0.13 meV per atom in nine of ten, but about one magnetic run in fifty ended in another state."}}, "run_times": {"relaxation_and_ground_state": ["The learned potential PET-MAD, first guess at the structure, which DFT may not use (14 atoms): 9 s on 4 vCPUs (AMD EPYC).", "r²SCAN+rVV10 single point (14 atoms, 12 k-points, spin-polarised): 68 s on 4 vCPUs (Intel Xeon).", "r²SCAN+rVV10 single point, 2 runs (14 atoms, 48 k-points, light settings): 20 s and 92 s (spin-polarised) on 16 vCPUs (Intel Xeon).", "r²SCAN+rVV10 relaxation, 2 runs (14 atoms): 25 s (128 k-points, 2 steps) and 2.3 min (70 k-points, 8 steps) on 16 vCPUs (Intel Xeon).", "r²SCAN+rVV10 single point, 21 runs: from 39 s (14 atoms, 48 k-points, light settings) to 9.7 min (28 atoms, 24 k-points, spin-polarised, light settings) on 4 vCPUs (Intel Xeon), summing to 1.9 h.", "r²SCAN+rVV10 single point, 2 runs (28 atoms, 64 k-points, spin-polarised): 3.6 to 11 min each on 16 vCPUs (Intel Xeon).", "r²SCAN+rVV10 relaxation, 2 runs (28 atoms, spin-polarised): 3.5 min (32 k-points, 7 steps) and 4.0 min (64 k-points, 2 steps) on 16 vCPUs (Intel Xeon).", "r²SCAN+rVV10 single point with band energies (28 atoms, 64 k-points, bands at 85 k-points, spin-polarised): 8.9 min on 16 vCPUs (Intel Xeon).", "r²SCAN+rVV10 single point with density of states (28 atoms, 21 k-points, 168-point k-mesh for the density of states, spin-polarised): 3.5 min on 16 vCPUs (Intel Xeon).", "r²SCAN+rVV10+SOC single point with density of states (28 atoms, 21 k-points, 168-point k-mesh for the density of states): 95 min on 32 vCPUs (Intel Xeon).", "Together these used 68 vCPU-hours."]}}